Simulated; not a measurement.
{"formula": "La3SiN4F", "space_group": "Pnma", "property": "infrared spectrum", "method": {"name": "r²SCAN, from the harmonic vibrations at Γ and the Born charges", "program": "dft", "known_error": "In our tests of r²SCAN on 200 measured infrared and Raman lines of 41 crystals, half of the frequencies were within 1.6% and nine in ten within 7%, soft ones worst, but no intensity was compared with a measurement."}, "notes": ["By symmetry, the optical modes are 16Ag + 11B1g + 16B2g + 11B3g, seen in Raman spectra alone; 15B1u + 10B2u + 15B3u, seen in infrared spectra alone; and 11Au, seen in neither.", "Only a few kinds of bond are examined in naming a mode's motion, so it may also stretch others.", "The lines are at their harmonic, transverse frequencies. Stability away from Γ wasn't calculated. Intensities are areas, averaged over directions and for a mole of the formula as it's written. A relative one has the largest as 100, and is null where symmetry forbids the line. Brackets give the direction of the field that is absorbed. Only the main shares of the kinetic energy are given.", "The remaining notes are on the crystal's structure and ground state.", "The gap in r²SCAN is typically 20 to 30% too narrow, by our tests."], "structure": {"cell": {"a": 9.936, "b": 7.739, "c": 6.9}, "sites": [["La", "4c", 0.0335, 0.25, 0.0861], ["La", "8d", 0.1624, 0.0253, 0.5995], ["Si", "4c", 0.3935, 0.25, 0.809], ["N", "4c", 0.2232, 0.25, 0.8731], ["N", "4c", 0.4925, 0.25, 0.0199], ["N", "8d", 0.0777, 0.5568, 0.1906], ["F", "4c", 0.2736, 0.25, 0.3378]], "relaxed_in": "r²SCAN", "starting_structure": "a calculated one from the Materials Project"}, "values": {"infrared_active_lines": 40, "strongest_line_cm-1": 827, "its_intensity_km_per_mol": 1680, "total_intensity_km_per_mol": 11721, "highest_polar_longitudinal_frequency_cm-1": 899, "lines": [{"frequency_cm-1": 71, "symmetry": "Au", "relative_intensity": null, "raman_active": false, "kinetic_energy": "La 81%"}, {"frequency_cm-1": 73, "symmetry": "B1g", "relative_intensity": null, "raman_active": true, "kinetic_energy": "La 99%"}, {"frequency_cm-1": 78, "symmetry": "Au", "relative_intensity": null, "raman_active": false, "kinetic_energy": "La 99%"}, {"frequency_cm-1": 79, "symmetry": "B3g", "relative_intensity": null, "raman_active": true, "kinetic_energy": "La 81%"}, {"frequency_cm-1": 83, "symmetry": "B2u (∥ b)", "relative_intensity": 0, "raman_active": false, "kinetic_energy": "La 98%"}, {"frequency_cm-1": 88, "symmetry": "Au", "relative_intensity": null, "raman_active": false, "kinetic_energy": "La 91%"}, {"frequency_cm-1": 89, "symmetry": "Ag", "relative_intensity": null, "raman_active": true, "kinetic_energy": "La 99%"}, {"frequency_cm-1": 93, "symmetry": "B3u (∥ a)", "relative_intensity": 0, "raman_active": false, "kinetic_energy": "La 84%"}, {"frequency_cm-1": 97, "symmetry": "B3g", "relative_intensity": null, "raman_active": true, "kinetic_energy": "La 96%"}, {"frequency_cm-1": 97, "symmetry": "B1u (∥ c)", "relative_intensity": 0, "raman_active": false, "kinetic_energy": "La 99%"}, {"frequency_cm-1": 99, "symmetry": "B1g", "relative_intensity": null, "raman_active": true, "kinetic_energy": "La 99%"}, {"frequency_cm-1": 110, "symmetry": "B2u (∥ b)", "relative_intensity": 0, "raman_active": false, "kinetic_energy": "La 96%"}, {"frequency_cm-1": 112, "symmetry": "B2g", "relative_intensity": null, "raman_active": true, "kinetic_energy": "La 97%"}, {"frequency_cm-1": 115, "symmetry": "B3g", "relative_intensity": null, "raman_active": true, "kinetic_energy": "La 87%"}, {"frequency_cm-1": 121, "symmetry": "Au", "relative_intensity": null, "raman_active": false, "kinetic_energy": "La 93%"}, {"frequency_cm-1": 122, "symmetry": "Ag", "relative_intensity": null, "raman_active": true, "kinetic_energy": "La 89%"}, {"frequency_cm-1": 125, "symmetry": "B1g", "relative_intensity": null, "raman_active": true, "kinetic_energy": "La 89%"}, {"frequency_cm-1": 127, "symmetry": "Ag", "relative_intensity": null, "raman_active": true, "kinetic_energy": "La 95%"}, {"frequency_cm-1": 128, "symmetry": "B2g", "relative_intensity": null, "raman_active": true, "kinetic_energy": "La 95%"}, {"frequency_cm-1": 128, "symmetry": "B2u (∥ b)", "relative_intensity": 0, "raman_active": false, "kinetic_energy": "La 96%"}, {"frequency_cm-1": 130, "symmetry": "B3u (∥ a)", "relative_intensity": 19, "raman_active": false, "kinetic_energy": "La 87%"}, {"frequency_cm-1": 131, "symmetry": "B2g", "relative_intensity": null, "raman_active": true, "kinetic_energy": "La 95%"}, {"frequency_cm-1": 133, "symmetry": "B1g", "relative_intensity": null, "raman_active": true, "kinetic_energy": "La 77%, F 15%"}, {"frequency_cm-1": 136, "symmetry": "B1u (∥ c)", "relative_intensity": 4, "raman_active": false, "kinetic_energy": "La 89%"}, {"frequency_cm-1": 137, "symmetry": "B3g", "relative_intensity": null, "raman_active": true, "kinetic_energy": "F 59%, La 28%"}, {"frequency_cm-1": 139, "symmetry": "Ag", "relative_intensity": null, "raman_active": true, "kinetic_energy": "La 91%"}, {"frequency_cm-1": 146, "symmetry": "B2u (∥ b)", "relative_intensity": 19, "raman_active": false, "kinetic_energy": "F 76%"}, {"frequency_cm-1": 147, "symmetry": "B1u (∥ c)", "relative_intensity": 9, "raman_active": false, "kinetic_energy": "La 90%"}, {"frequency_cm-1": 149, "symmetry": "B1g", "relative_intensity": null, "raman_active": true, "kinetic_energy": "F 52%, N 30%, La 18%"}, {"frequency_cm-1": 152, "symmetry": "B3u (∥ a)", "relative_intensity": 27, "raman_active": false, "kinetic_energy": "La 46%, N 31%, F 16%"}, {"frequency_cm-1": 153, "symmetry": "B2g", "relative_intensity": null, "raman_active": true, "kinetic_energy": "La 75%, F 16%"}, {"frequency_cm-1": 154, "symmetry": "Au", "relative_intensity": null, "raman_active": false, "kinetic_energy": "N 51%, La 27%, F 19%"}, {"frequency_cm-1": 156, "symmetry": "Ag", "relative_intensity": null, "raman_active": true, "kinetic_energy": "La 81%"}, {"frequency_cm-1": 165, "symmetry": "B1u (∥ c)", "relative_intensity": 19, "raman_active": false, "kinetic_energy": "La 65%, F 21%"}, {"frequency_cm-1": 166, "symmetry": "B3g", "relative_intensity": null, "raman_active": true, "kinetic_energy": "La 77%"}, {"frequency_cm-1": 175, "symmetry": "B3u (∥ a)", "relative_intensity": 29, "raman_active": false, "kinetic_energy": "F 38%, N 35%, La 25%"}, {"frequency_cm-1": 182, "symmetry": "Ag", "relative_intensity": null, "raman_active": true, "kinetic_energy": "F 45%, N 35%"}, {"frequency_cm-1": 183, "symmetry": "B2g", "relative_intensity": null, "raman_active": true, "kinetic_energy": "La 84%"}, {"frequency_cm-1": 185, "symmetry": "B3g", "relative_intensity": null, "raman_active": true, "kinetic_energy": "N 75%", "motion": "turns SiN₄ groups"}, {"frequency_cm-1": 188, "symmetry": "Au", "relative_intensity": null, "raman_active": false, "kinetic_energy": "F 64%, N 33%"}, {"frequency_cm-1": 189, "symmetry": "B3u (∥ a)", "relative_intensity": 3, "raman_active": false, "kinetic_energy": "La 85%"}, {"frequency_cm-1": 193, "symmetry": "B1u (∥ c)", "relative_intensity": 43, "raman_active": false, "kinetic_energy": "La 55%, F 34%"}, {"frequency_cm-1": 196, "symmetry": "B2g", "relative_intensity": null, "raman_active": true, "kinetic_energy": "F 69%, La 22%"}, {"frequency_cm-1": 198, "symmetry": "B3u (∥ a)", "relative_intensity": 17, "raman_active": false, "kinetic_energy": "La 66%, N 20%"}, {"frequency_cm-1": 205, "symmetry": "Ag", "relative_intensity": null, "raman_active": true, "kinetic_energy": "F 52%, N 22%, La 21%"}, {"frequency_cm-1": 209, "symmetry": "B1g", "relative_intensity": null, "raman_active": true, "kinetic_energy": "N 68%, F 25%", "motion": "turns SiN₄ groups"}, {"frequency_cm-1": 224, "symmetry": "B2u (∥ b)", "relative_intensity": 60, "raman_active": false, "kinetic_energy": "N 82%", "motion": "turns SiN₄ groups"}, {"frequency_cm-1": 228, "symmetry": "B3g", "relative_intensity": null, "raman_active": true, "kinetic_energy": "N 78%", "motion": "stretches La–N"}, {"frequency_cm-1": 231, "symmetry": "B1u (∥ c)", "relative_intensity": 0, "raman_active": false, "kinetic_energy": "F 50%, N 46%"}, {"frequency_cm-1": 236, "symmetry": "Ag", "relative_intensity": null, "raman_active": true, "kinetic_energy": "N 47%, F 46%", "motion": "stretches La–N"}, {"frequency_cm-1": 236, "symmetry": "B1u (∥ c)", "relative_intensity": 12, "raman_active": false, "kinetic_energy": "N 49%, F 40%"}, {"frequency_cm-1": 243, "symmetry": "B3u (∥ a)", "relative_intensity": 13, "raman_active": false, "kinetic_energy": "N 61%, F 25%", "motion": "stretches La–N"}, {"frequency_cm-1": 244, "symmetry": "B2g", "relative_intensity": null, "raman_active": true, "kinetic_energy": "N 77%, F 17%", "motion": "turns SiN₄ groups"}, {"frequency_cm-1": 249, "symmetry": "Au", "relative_intensity": null, "raman_active": false, "kinetic_energy": "N 77%, Si 19%", "motion": "shifts SiN₄ groups"}, {"frequency_cm-1": 251, "symmetry": "B3u (∥ a)", "relative_intensity": 8, "raman_active": false, "kinetic_energy": "N 41%, F 38%"}, {"frequency_cm-1": 256, "symmetry": "B2g", "relative_intensity": null, "raman_active": true, "kinetic_energy": "F 61%, N 24%"}, {"frequency_cm-1": 259, "symmetry": "B1u (∥ c)", "relative_intensity": 15, "raman_active": false, "kinetic_energy": "N 54%, F 30%"}, {"frequency_cm-1": 261, "symmetry": "B2u (∥ b)", "relative_intensity": 39, "raman_active": false, "kinetic_energy": "N 72%", "motion": "stretches La–N"}, {"frequency_cm-1": 267, "symmetry": "Ag", "relative_intensity": null, "raman_active": true, "kinetic_energy": "N 62%, F 34%", "motion": "stretches La–N"}, {"frequency_cm-1": 278, "symmetry": "B3u (∥ a)", "relative_intensity": 10, "raman_active": false, "kinetic_energy": "F 46%, N 38%"}, {"frequency_cm-1": 280, "symmetry": "Ag", "relative_intensity": null, "raman_active": true, "kinetic_energy": "N 61%, Si 27%", "motion": "shifts SiN₄ groups"}, {"frequency_cm-1": 281, "symmetry": "B2u (∥ b)", "relative_intensity": 16, "raman_active": false, "kinetic_energy": "N 94%", "motion": "turns SiN₄ groups"}, {"frequency_cm-1": 282, "symmetry": "B1g", "relative_intensity": null, "raman_active": true, "kinetic_energy": "N 83%", "motion": "turns SiN₄ groups"}, {"frequency_cm-1": 291, "symmetry": "Au", "relative_intensity": null, "raman_active": false, "kinetic_energy": "N 93%", "motion": "turns SiN₄ groups"}, {"frequency_cm-1": 308, "symmetry": "B2g", "relative_intensity": null, "raman_active": true, "kinetic_energy": "N 46%, Si 37%", "motion": "shifts SiN₄ groups"}, {"frequency_cm-1": 311, "symmetry": "B3g", "relative_intensity": null, "raman_active": true, "kinetic_energy": "N 73%, Si 16%", "motion": "stretches La–N"}, {"frequency_cm-1": 316, "symmetry": "B1u (∥ c)", "relative_intensity": 9, "raman_active": false, "kinetic_energy": "N 44%, Si 36%", "motion": "shifts SiN₄ groups"}, {"frequency_cm-1": 316, "symmetry": "B2g", "relative_intensity": null, "raman_active": true, "kinetic_energy": "N 50%, Si 28%", "motion": "shifts SiN₄ groups"}, {"frequency_cm-1": 321, "symmetry": "B1g", "relative_intensity": null, "raman_active": true, "kinetic_energy": "N 58%, Si 37%", "motion": "shifts SiN₄ groups"}, {"frequency_cm-1": 386, "symmetry": "B2g", "relative_intensity": null, "raman_active": true, "kinetic_energy": "N 97%", "motion": "bends SiN₄ groups"}, {"frequency_cm-1": 386, "symmetry": "B1u (∥ c)", "relative_intensity": 3, "raman_active": false, "kinetic_energy": "N 95%", "motion": "bends SiN₄ groups"}, {"frequency_cm-1": 395, "symmetry": "B2u (∥ b)", "relative_intensity": 2, "raman_active": false, "kinetic_energy": "N 100%", "motion": "bends SiN₄ groups"}, {"frequency_cm-1": 399, "symmetry": "Ag", "relative_intensity": null, "raman_active": true, "kinetic_energy": "N 95%", "motion": "bends SiN₄ groups"}, {"frequency_cm-1": 406, "symmetry": "B1g", "relative_intensity": null, "raman_active": true, "kinetic_energy": "N 98%", "motion": "bends SiN₄ groups"}, {"frequency_cm-1": 446, "symmetry": "Au", "relative_intensity": null, "raman_active": false, "kinetic_energy": "N 91%", "motion": "bends SiN₄ groups"}, {"frequency_cm-1": 455, "symmetry": "B3u (∥ a)", "relative_intensity": 1, "raman_active": false, "kinetic_energy": "N 81%, Si 15%", "motion": "bends SiN₄ groups"}, {"frequency_cm-1": 467, "symmetry": "B3g", "relative_intensity": null, "raman_active": true, "kinetic_energy": "N 86%", "motion": "bends SiN₄ groups"}, {"frequency_cm-1": 496, "symmetry": "Ag", "relative_intensity": null, "raman_active": true, "kinetic_energy": "N 67%, Si 30%", "motion": "bends SiN₄ groups"}, {"frequency_cm-1": 505, "symmetry": "B2u (∥ b)", "relative_intensity": 26, "raman_active": false, "kinetic_energy": "N 65%, Si 34%", "motion": "bends SiN₄ groups"}, {"frequency_cm-1": 506, "symmetry": "B2g", "relative_intensity": null, "raman_active": true, "kinetic_energy": "N 67%, Si 30%", "motion": "bends SiN₄ groups"}, {"frequency_cm-1": 509, "symmetry": "B3u (∥ a)", "relative_intensity": 32, "raman_active": false, "kinetic_energy": "N 57%, Si 43%", "motion": "bends SiN₄ groups"}, {"frequency_cm-1": 513, "symmetry": "Ag", "relative_intensity": null, "raman_active": true, "kinetic_energy": "N 57%, Si 42%", "motion": "bends SiN₄ groups"}, {"frequency_cm-1": 518, "symmetry": "B1u (∥ c)", "relative_intensity": 21, "raman_active": false, "kinetic_energy": "N 60%, Si 37%", "motion": "bends SiN₄ groups"}, {"frequency_cm-1": 523, "symmetry": "Au", "relative_intensity": null, "raman_active": false, "kinetic_energy": "N 74%, Si 24%", "motion": "bends SiN₄ groups"}, {"frequency_cm-1": 539, "symmetry": "B3g", "relative_intensity": null, "raman_active": true, "kinetic_energy": "N 81%, Si 18%", "motion": "bends SiN₄ groups"}, {"frequency_cm-1": 543, "symmetry": "B3u (∥ a)", "relative_intensity": 5, "raman_active": false, "kinetic_energy": "N 69%, Si 29%", "motion": "bends SiN₄ groups"}, {"frequency_cm-1": 551, "symmetry": "B2g", "relative_intensity": null, "raman_active": true, "kinetic_energy": "N 81%, Si 17%", "motion": "bends SiN₄ groups"}, {"frequency_cm-1": 573, "symmetry": "B1u (∥ c)", "relative_intensity": 0, "raman_active": false, "kinetic_energy": "N 82%, Si 16%", "motion": "bends SiN₄ groups"}, {"frequency_cm-1": 578, "symmetry": "B1g", "relative_intensity": null, "raman_active": true, "kinetic_energy": "N 85%", "motion": "bends SiN₄ groups"}, {"frequency_cm-1": 750, "symmetry": "Ag", "relative_intensity": null, "raman_active": true, "kinetic_energy": "N 67%, Si 33%", "motion": "stretches Si–N antisymmetrically"}, {"frequency_cm-1": 753, "symmetry": "B2g", "relative_intensity": null, "raman_active": true, "kinetic_energy": "N 67%, Si 33%", "motion": "stretches Si–N antisymmetrically"}, {"frequency_cm-1": 757, "symmetry": "B3u (∥ a)", "relative_intensity": 36, "raman_active": false, "kinetic_energy": "N 70%, Si 30%", "motion": "stretches Si–N antisymmetrically"}, {"frequency_cm-1": 770, "symmetry": "B1u (∥ c)", "relative_intensity": 14, "raman_active": false, "kinetic_energy": "N 76%, Si 24%", "motion": "stretches Si–N"}, {"frequency_cm-1": 779, "symmetry": "Ag", "relative_intensity": null, "raman_active": true, "kinetic_energy": "N 70%, Si 30%", "motion": "stretches Si–N antisymmetrically"}, {"frequency_cm-1": 779, "symmetry": "B1u (∥ c)", "relative_intensity": 43, "raman_active": false, "kinetic_energy": "N 63%, Si 37%", "motion": "stretches Si–N antisymmetrically"}, {"frequency_cm-1": 796, "symmetry": "B3u (∥ a)", "relative_intensity": 28, "raman_active": false, "kinetic_energy": "N 91%", "motion": "stretches Si–N"}, {"frequency_cm-1": 816, "symmetry": "B2g", "relative_intensity": null, "raman_active": true, "kinetic_energy": "N 93%", "motion": "stretches Si–N"}, {"frequency_cm-1": 826, "symmetry": "B3u (∥ a)", "relative_intensity": 10, "raman_active": false, "kinetic_energy": "N 77%, Si 23%", "motion": "stretches Si–N antisymmetrically"}, {"frequency_cm-1": 826, "symmetry": "Au", "relative_intensity": null, "raman_active": false, "kinetic_energy": "N 60%, Si 40%", "motion": "stretches Si–N antisymmetrically"}, {"frequency_cm-1": 827, "symmetry": "B2u (∥ b)", "relative_intensity": 100, "raman_active": false, "kinetic_energy": "N 60%, Si 40%", "motion": "stretches Si–N antisymmetrically"}, {"frequency_cm-1": 828, "symmetry": "Ag", "relative_intensity": null, "raman_active": true, "kinetic_energy": "N 94%", "motion": "stretches Si–N"}, {"frequency_cm-1": 835, "symmetry": "B1u (∥ c)", "relative_intensity": 6, "raman_active": false, "kinetic_energy": "N 91%", "motion": "stretches Si–N"}, {"frequency_cm-1": 843, "symmetry": "B3g", "relative_intensity": null, "raman_active": true, "kinetic_energy": "N 62%, Si 38%", "motion": "stretches Si–N antisymmetrically"}, {"frequency_cm-1": 848, "symmetry": "B1g", "relative_intensity": null, "raman_active": true, "kinetic_energy": "N 60%, Si 40%", "motion": "stretches Si–N antisymmetrically"}, {"frequency_cm-1": 853, "symmetry": "B2g", "relative_intensity": null, "raman_active": true, "kinetic_energy": "N 70%, Si 29%", "motion": "stretches Si–N antisymmetrically"}]}, "ground_state": {"method": "r²SCAN", "program": "dft", "energy_above_hull_meV_per_atom": 0, "magnetic_order": "none"}, "notes_on_the_results": {"notes": ["The Born charges, as means over directions and each element's atoms, are 4.08 for La, 2.76 for Si, −3.32 for N and −1.70 for F. A line's dipole needn't follow from the mean Born charges, since their principal values run from 2.93 to 4.77 for La and from −3.91 to −2.69 for N."]}, "run_times": {"this_property": ["r²SCAN DFPT Γ-point phonons, permittivity and Born charges with their ground state (36 atoms, 36 k-points, further k-points of its own for the field's response): 2.9 min on 16 vCPUs (AMD EPYC)."]}}